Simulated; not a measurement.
{"formula": "GdOF", "space_group": "R-3m", "property": "Bader charges", "method": {"name": "r²SCAN, with Bader's analysis of the density", "program": "our DFT code", "known_error": "In our tests on over 100 crystals, our DFT code's and VASP's mean charges of an element differed by 0.01 e in the median, and by about 0.3 e at most, in perchlorates, where our DFT code's match a calculation with all the electrons."}, "notes": ["A Bader charge is not an oxidation state: in a salt it's usually smaller, and in an alloy it also counts how the atoms share the space.", "Our own script averages the atoms' charges, and gives any maximum of the density on a bond between two like atoms of a non-metal or metalloid to those atoms.", "The remaining notes are on the crystal's structure and ground state.", "The gap in r²SCAN is typically 20 to 30% too narrow, by our tests.", "r²SCAN can choose the wrong magnetic order, or give one to a crystal that really has none."], "structure": {"cell": {"a": 3.861, "c": 19.27}, "sites": [["Gd", "6c", 0, 0, 0.2415], ["O", "6c", 0, 0, 0.1218], ["F", "6c", 0, 0, 0.3699]], "relaxed_in": "r²SCAN", "starting_structure": "a calculated one from the Materials Project"}, "values": {"mean_charges_e": {"Gd": 2.22, "O": -1.38, "F": -0.84}, "mean_basin_volumes_Å3": {"Gd": 14.2, "O": 14.3, "F": 12.9}}, "ground_state": {"method": "r²SCAN", "program": "our DFT code", "energy_above_hull_meV_per_atom": 0, "magnetic_order": "antiferromagnetic"}, "run_times": {"this_property": ["Our DFT code, r²SCAN single point with Bader charges (6 atoms, 500 k-points, spin-polarised): 34 s on 4 vCPUs (AMD EPYC)."]}}